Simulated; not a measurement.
{"formula": "Li2CdGeF8", "space_group": "Cmmm", "property": "band gap", "method": {"name": "HSE06, without phonons or spin–orbit coupling, but for the values that name the coupling", "program": "dft"}, "notes": ["HSE06's band edges were sought on its k-mesh, at points where the ground state's bands lie at or near their edges, and where its own levels pointed to a narrower gap. So a place that symmetry doesn't fix is usually taken from those bands, and is only rough.", "Coordinates of k are in the reciprocal axes of the conventional cell."], "structure": {"cell": {"a": 6.403, "b": 6.637, "c": 6.54}, "sites": [["Li", "4k", 0, 0, 0.2306], ["Cd", "2b", 0.5, 0, 0], ["Ge", "2c", 0.5, 0, 0.5], ["F", "4i", 0, 0.1853, 0], ["F", "4j", 0, 0.2324, 0.5], ["F", "8o", 0.3029, 0, 0.2989]], "relaxed_in": "r²SCAN", "starting_structure": "a calculated one from the Alexandria database"}, "values": {"band_gap_eV": 6.39, "gap_type": "indirect", "valence_top_at": "zone-boundary point k = (0.5, 0.5, 0.5)", "conduction_bottom_at": "Γ", "least_direct_gap_eV": 7.19, "least_direct_gap_at": "near k = (0, 0.22, 0)", "band_gap_with_spin_orbit_eV": 6.39}, "ground_state": {"method": "r²SCAN", "program": "dft", "energy_above_hull_meV_per_atom": 68, "band_gap_eV": 5.0, "magnetic_order": "none"}, "notes_on_the_results": {"notes": ["Spin–orbit coupling doesn't change the gap in r²SCAN on this structure, and so is taken not to change HSE06's."], "on_the_method": {"known_error": "In our tests on 19 halides to which it gave over 6 eV, HSE06 was 2 eV narrower than the measured gap on average."}}, "run_times": {"this_property": ["HSE06 single point with band energies (12 atoms, 32 k-points, bands at 3 k-points): 11 s on 16 vCPUs (Intel Xeon).", "r²SCAN+SOC single point with band energies (12 atoms, 72 k-points, with a search for the band edges over many further k-points): 9 s on 16 vCPUs (Intel Xeon).", "Together these used 5.3 vCPU-minutes.", "Of these, the runs added for a study of the band edges with spin–orbit coupling (methods run: r²SCAN+SOC) used 2.4 vCPU-minutes.", "A calculation may also rest on runs that weren't added for it."]}}